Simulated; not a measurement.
{"formula": "IrOF2", "space_group": "Pca2_1", "property": "band gap", "method": {"name": "HSE06, without phonons or spin–orbit coupling", "program": "dft", "known_error": "In our one test on a magnet of a 4d or 5d metal HSE06's gap was about 2 eV wider than the measured one, and in 44 magnetic insulators of 3d metals it missed by 0.7 eV on average."}, "notes": ["The least direct gap is taken within one spin.", "HSE06's band edges were sought on its k-mesh, at points where the ground state's bands lie at or near their edges, and where its own levels pointed to a narrower gap. So a place that symmetry doesn't fix is usually taken from those bands, and is only rough.", "HSE06 with spin–orbit coupling isn't set up here for magnets.", "Spin–orbit coupling, which is left out, may change this gap.", "An atomic sphere holds only a third to three quarters of a 4d or 5d ion's spin.", "Coordinates of k are in the reciprocal axes of the conventional cell.", "The remaining notes are on the crystal's structure and ground state.", "Without a U, r²SCAN+rVV10 can turn an insulating oxide or halide with moments into a metal.", "The magnetic orders were compared without spin–orbit coupling, which is strong on Ir, and can change which is lowest.", "r²SCAN+rVV10 can give a metal moments that are too large, or that the real one lacks, and can choose the wrong order."], "caution": "The crystal's structure or ground state is in some doubt; see the notes after the results.", "values": {"band_gap_eV": 0.71, "gap_type": "indirect", "valence_top_at": "near k = (0, 0, 0.33)", "conduction_bottom_at": "near k = (0, 0.5, 0.2)", "least_direct_gap_eV": 0.79, "least_direct_gap_at": "near k = (0, 0.08, 0.28)", "band_gap_with_spin_orbit_eV": null, "sizes_of_the_largest_moments_within_atomic_spheres_μB": {"Ir": 0.44, "O": 0.21}}, "structure": {"cell": {"a": 4.922, "b": 7.425, "c": 4.924}, "sites": [["Ir", "4a", 0.0098, 0.1593, 0], ["O", "4a", 0.1529, 0.0684, 0.3488], ["F", "4a", 0.1429, 0.3832, 0.1148], ["F", "4a", 0.1581, 0.7425, 0.1581]], "relaxed_in": "r²SCAN+rVV10", "starting_structure": "a calculated one from the Open Quantum Materials Database"}, "ground_state": {"method": "r²SCAN+rVV10", "program": "dft", "energy_above_hull_meV_per_atom": 43, "band_gap_eV": 0.0, "band_gap_with_spin_orbit_eV": 0.0, "magnetic_order": "ferromagnetic", "kind_of_order_is_decided_in_this_method": false}, "notes_on_the_results": {"notes": ["Both edges belong to the minority spin.", "The structure was relaxed as a metal's, since r²SCAN+rVV10 leaves it no gap.", "The remaining notes are on the crystal's structure and ground state.", "The magnetic order is undecided, since the lowest states are too close to rank with confidence.", "Spin–orbit coupling takes the ground state's density of states at the Fermi level from 0.37 to 0.24 per eV per atom."]}, "run_times": {"this_property": ["HSE06 single point with band energies, 3 runs (16 atoms, 96 k-points, spin-polarised): from 2.8 min (bands at 6 k-points) to 2.9 min (bands at 1 k-point) on 16 vCPUs (AMD EPYC), summing to 8.4 min.", "PBEsol+U single point, 6 runs (16 atoms, 18 k-points, spin-polarised): 7 to 13 s each on 4 vCPUs (AMD EPYC), summing to 62 s.", "PBEsol+U search for the lowest filling of the orbitals (16 atoms, 18 k-points, spin-polarised, light settings): 60 s on 4 vCPUs (AMD EPYC).", "HSE06 single point with band energies (16 atoms, 96 k-points, bands at 6 k-points, spin-polarised): 6.2 min on 16 vCPUs (AMD EPYC).", "Together these used 4.0 vCPU-hours."]}}